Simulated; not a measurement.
{"formula": "U4Os7Ge6", "space_group": "Im-3m", "property": "Bader charges", "method": {"name": "r²SCAN, with Bader's analysis of the density", "program": "our DFT code", "known_error": "In our tests on over 100 crystals, our DFT code's and VASP's mean charges of an element differed by 0.01 e in the median, and by about 0.3 e at most, in perchlorates, where our DFT code's match a calculation with all the electrons."}, "notes": ["A Bader charge is not an oxidation state: in a salt it's usually smaller, and in an alloy it also counts how the atoms share the space.", "Our own script averages the atoms' charges, and gives any maximum of the density on a bond between two like atoms of a non-metal or metalloid to those atoms.", "Electrons between the atoms, as in an electride, count as an atom's unless the density has a maximum there.", "The values leave out spin–orbit coupling.", "The remaining notes are on the crystal's structure and ground state.", "A partly filled 5f shell has several states in r²SCAN, and a calculation can end in one that is up to 0.1 eV per atom above the lowest, with another gap and another ranking of the magnetic orders. In our tests, r²SCAN's volumes for metals with moments on uranium ran from 4% too small to 7% too large.", "DFT can miss strong correlation in the 5f bands of uranium, so the real states at the Fermi level may be quite different.", "r²SCAN can give a metal moments that are too large, or that the real one lacks, and can choose the wrong order."], "caution": "The crystal's structure or ground state is in some doubt; see the notes after the results.", "structure": {"cell": {"a": 8.348}, "sites": [["U", "8c", 0.25, 0.25, 0.25], ["Os", "2a", 0, 0, 0], ["Os", "12d", 0.25, 0, 0.5], ["Ge", "12e", 0.3102, 0, 0]], "relaxed_in": "r²SCAN", "starting_structure": "a calculated one from the Materials Project"}, "values": {"mean_charges_e": {"U": 1.58, "Os": -0.71, "Ge": -0.22}, "mean_basin_volumes_Å3": {"U": 17.9, "Os": 18.4, "Ge": 15.1}}, "ground_state": {"method": "r²SCAN", "program": "our DFT code", "energy_above_hull_meV_per_atom": 0, "magnetic_order": "ferromagnetic"}, "notes_on_the_results": {"notes": ["The remaining notes are on the crystal's structure and ground state.", "The ground state's moments on uranium are the spins alone, without the orbital moments that spin–orbit coupling brings. The real moments on uranium, and their order, may be quite different, and in many such metals they vanish."]}, "run_times": {"this_property": ["Our DFT code, r²SCAN single point with Bader charges (17 atoms, 7×7×7 k-mesh, spin-polarised): 46 s on 16 vCPUs (AMD EPYC)."]}}